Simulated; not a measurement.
{"formula": "AgMg2WO6", "space_group": "P2_1/c", "property": "magnetic ordering temperature, exchange couplings and magnons", "method": {"name": "r²SCAN linear response, with a classical Monte Carlo", "program": "The DFT code and UppASD 6.0.2", "known_error": "Our tests had too few crystals with such spins to give its error."}, "notes": ["The spins are turned slightly, with all the electrons free to relax, and the energy is mapped on E = −Σ J e·e over pairs of unit vectors, so a positive J favours parallel spins.", "The magnons are from linear spin-wave theory without anisotropy.", "The response is on a k-mesh of 64 points, with 412 empty bands and a smearing of 0.05 eV.", "The Curie–Weiss temperature is much rougher than an ordering temperature, and can have the wrong sign where couplings compete.", "A coupling's neighbours are the number of such pairs that an atom of its first site has, on average.", "With the same couplings, quantum spins S would have mean-field and Curie–Weiss temperatures (S + 1)/S times as large as these classical ones.", "An element's sites are numbered as they come in the structure.", "The values leave out spin–orbit coupling.", "The remaining notes are on the crystal's structure and ground state.", "r²SCAN can choose the wrong magnetic order, or give one to a crystal that really has none."], "caution": "Some of these results are doubtful; see the notes after them.", "values": {"neel_temperature_K": 51, "mean_field_temperature_K": 79, "curie_weiss_temperature_K": -53, "model_keeps_the_order": true, "magnon_bandwidth_meV": 53, "fastest_magnon_speed_km_per_s": 34, "slowest_magnon_speed_km_per_s": 4.2, "mean_spins_with_what_they_induce_μB": {"Ag": 0.87}, "chief_couplings": [{"pair": "Ag–Ag", "distance_Å": 5.13, "neighbours": 2, "spins": "opposed", "J_meV": -0.28}, {"pair": "Ag–Ag", "distance_Å": 5.31, "neighbours": 2, "spins": "parallel", "J_meV": 1.15}, {"pair": "Ag–Ag", "distance_Å": 5.52, "neighbours": 4, "spins": "parallel", "J_meV": 0.2}, {"pair": "Ag–Ag", "distance_Å": 7.39, "neighbours": 2, "spins": "opposed", "J_meV": -6.47}, {"pair": "Ag–Ag", "distance_Å": 7.39, "neighbours": 2, "spins": "opposed", "J_meV": -1.86}]}, "structure": {"cell": {"a": 5.133, "b": 5.313, "c": 9.688, "beta": 121.1}, "sites": [["Ag", "2a", 0, 0, 0], ["Mg", "4e", 0.2109, 0.0276, 0.713], ["W", "2d", 0.5, 0, 0.5], ["O", "4e", 0.1547, 0.1683, 0.4744], ["O", "4e", 0.2132, 0.729, 0.3731], ["O", "4e", 0.4516, 0.1505, 0.3093]], "relaxed_in": "r²SCAN", "starting_structure": "a calculated one from the Materials Project"}, "ground_state": {"method": "r²SCAN", "program": "dft", "energy_above_hull_meV_per_atom": 111, "magnetic_order": "antiferromagnetic"}, "notes_on_the_results": {"notes": ["In this calculation it is an insulator. The moment on O2 (0.13 μB) counts as induced, and not as a spin. Divalent silver is like divalent copper, for which KCuF₃ came out over four times too warm, and it has hardly been tested here.", "All of one atom's couplings add up to: Ag +20.5 meV. In such a sum each counts as positive where it favours this order. The model fades them out between 7 and 14 Å, and each sum is of the faded ones, though the chief couplings are given whole. In the model, parallel spins lie 17 meV per spin above this order, with the structure held.", "In the model this order is stable against every small turn, so no spiral, canting or other order lies lower.", "In one direction its order has next to no stiffness, since its layers or chains are hardly coupled or since couplings cancel, and a lone layer or chain of such spins never quite orders. So the Monte Carlo's figure is only an estimate: the temperature at which the order spreads across the finite sample that was simulated, or across one of its layers. Whether and where the real crystal orders would depend on its anisotropy and on quantum fluctuations, which are left out.", "In our tests this response put near neighbours' couplings up to about 4 meV too far in favour of the order that it started from. With couplings as weak as these, that can decide whether the order is stable, and raise its temperature and its magnons' energies and speeds.", "The remaining notes are on the crystal's structure and ground state.", "Another structure of this formula, one from the Materials Project in space group P1, lies 14 meV per atom below the crystal.", "Without a U, the gap in r²SCAN of a compound with moments on an open d shell can be several times too narrow."]}, "run_times": {"this_property": ["r²SCAN single point (40 atoms, 32 k-points, spin-polarised, light settings): 17 s on 16 vCPUs (Intel Xeon).", "r²SCAN single point with exchange couplings (40 atoms, 64 k-points, spin-polarised): 10 min on 16 vCPUs (AMD EPYC).", "UppASD, classical Heisenberg Monte Carlo temperature scan with the model's ground state and spin waves (4 spins and 188 couplings per cell, supercells of some thousands of spins): 31 s on 16 vCPUs (Intel Xeon).", "Together these used 3.0 vCPU-hours."]}}